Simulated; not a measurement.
{"formula": "MgHfO3", "space_group": "R3c", "property": "band gap", "method": {"name": "HSE06, without phonons or spin–orbit coupling, but for the values that name the coupling", "program": "dft"}, "notes": ["HSE06's band edges were sought on its k-mesh, at points where the ground state's bands lie at or near their edges, and where its own levels pointed to a narrower gap. So a place that symmetry doesn't fix is usually taken from those bands, and is only rough.", "The change that spin–orbit coupling makes to the gap is from HSE06 made self-consistent with it.", "Coordinates of k are in the reciprocal axes of the conventional cell."], "values": {"band_gap_eV": 6.93, "gap_type": "indirect, but nearly direct", "valence_top_at": "near k = (0.01, 0.04, 0.37)", "conduction_bottom_at": "Γ", "least_direct_gap_eV": 6.94, "least_direct_gap_at": "Γ", "band_gap_with_spin_orbit_eV": 6.9, "gap_type_with_spin_orbit": "direct, or nearly so", "least_direct_gap_with_spin_orbit_eV": 6.9}, "structure": {"cell": {"a": 5.263, "c": 14.209}, "sites": [["Mg", "6a", 0, 0, 0], ["Hf", "6a", 0, 0, 0.2107], ["O", "18b", 0.0346, 0.3617, 0.2741]], "relaxed_in": "r²SCAN", "starting_structure": "a calculated one, made by putting other elements into a structure from the Materials Project or the Crystallography Open Database and relaxing it with the learned potential PET-OMat"}, "ground_state": {"method": "r²SCAN", "program": "dft", "energy_above_hull_meV_per_atom": 32, "band_gap_eV": 5.91, "band_gap_with_spin_orbit_eV": 5.84, "magnetic_order": "none"}, "notes_on_the_results": {"notes": ["At their nearest, the two edges' k-points lie 0.18 Å⁻¹ apart."], "on_the_method": {"known_error": "In our tests on 19 crystals other than halides to which it gave over 6 eV, HSE06 missed the measured gap, mostly an edge of absorption, by 0.65 eV on average, and was usually too narrow."}}, "run_times": {"this_property": ["HSE06 single point with band energies, 2 runs (10 atoms): 14 s (50 k-points, bands at 2 k-points) and 27 s (4×4×4 k-mesh, bands at 5 k-points) on 16 vCPUs (AMD EPYC).", "HSE06+SOC single point with band energies (10 atoms, 50 k-points, bands at 2 k-points): 84 s on 16 vCPUs (AMD EPYC).", "Together these used 33 vCPU-minutes."]}}